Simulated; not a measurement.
{"formula": "CsSbF6", "space_group": "R-3", "property": "point defect", "of": {"defect": "Si on Sb's site"}, "method": {"name": "HSE06 supercell at one k-point, with the atoms held where r²SCAN left them after a search in PBEsol, and corrected for its size", "program": "VASP 6.6.1, with our DFT code for the band gap and the permittivities, and pydefect 0.10.1 for the correction", "known_error": "Only two deep acceptors' levels were checked, which were 0.06 and 0.13 eV deeper than measured; it binds localised holes less deeply than our study in r²SCAN, by up to 2 eV in the widest gaps."}, "notes": ["Charges from +1 to −1 were calculated, in a supercell of 48 atoms whose images lie 9.5 Å apart. There, at one mean-value k-point, away from Γ, VASP relaxed twelve defect structures with PBEsol, and then, with r²SCAN, the best at each charge that the defect held. A relaxation stops, often at its first step in the second functional, once it is predicted to gain under 4 meV more in the first or 8 meV in the second, and that gain is counted. One that runs out of steps may have up to 50 meV left. The size correction (after Kumagai and Oba) uses a static permittivity of 4.6 to 4.8 by axis.", "VASP then ran HSE06 on three of the defect's structures and on the perfect cell, with the atoms held. Those are the states that were stable in r²SCAN or might become so, and the hybrid hasn't tested any other charge. The valence-band top is the perfect cell's highest level, moved by r²SCAN's step from its k-point to the true top, and the gap of 7.9 eV is HSE06's by our DFT code. These values leave out spin–orbit coupling, which hardly changes the ground state's gap.", "This Si has no valence electron left to give once the defect's charge is −1, so at +1 the further holes are on the host's atoms. Only the nearest neighbours are listed, so longer bonds may be left out.", "The remaining notes are on the crystal's structure and ground state.", "The gap of a halide in r²SCAN is typically 25 to 35% too narrow, by our tests."], "caution": "Some of these results are doubtful; see the notes after them.", "structure": {"cell": {"a": 7.867, "c": 8.088}, "sites": [["Cs", "3a", 0, 0, 0], ["Sb", "3b", 0, 0, 0.5], ["F", "18f", 0.051, 0.2156, 0.6376]], "relaxed_in": "r²SCAN", "starting_structure": "a measured one from the Crystallography Open Database"}, "values": {"host_band_gap_eV": 7.85, "stable_charges": [1, 0, -1], "transition_levels": [{"charges": "+1/0", "above_valence_band_eV": 2.09, "below_conduction_band_eV": 5.76}, {"charges": "0/-1", "above_valence_band_eV": 2.89, "below_conduction_band_eV": 4.97}]}, "ground_state": {"method": "r²SCAN", "program": "our DFT code", "energy_above_hull_meV_per_atom": 0, "magnetic_order": "none"}, "notes_on_the_results": {"notes": ["As the Fermi level rises through the gap, the defect's charge goes from +1 to 0, then −1. (+1/0) lies 2.09 eV above the valence-band top and 5.76 eV below the conduction-band bottom. (0/−1) lies 2.89 eV above the valence-band top and 4.97 eV below the conduction-band bottom.", "Counting from the valence-band top, the study from r²SCAN's energies, in the same gap, has (+1/0) unsettled at 0.19 eV; (0/−1) at 4.65 eV. That study's energy at a charge of 0 isn't plain r²SCAN's, whose self-interaction tends to spread a carrier. The trapped hole's energy is taken from its orbital, as calculated in the same structure without that carrier.", "At a charge of −1, it has 6 F at 1.71 Å, where Sb had 6 F at 1.90 Å. At a charge of 0, with one unpaired electron and 97% of the atoms' spin on two F, it has 6 F at 1.64 to 1.79 Å, where Sb had 6 F at 1.90 Å. At a charge of +1, it has 4 F at 1.57 Å, where Sb had 6 F at 1.90 Å (of which 2 F are now 3.13 to 3.23 Å away), and lies 1.1 Å off the site, and one F atom has moved 1.3 Å off its site, and two F have formed a bond of 1.44 Å.", "At a charge of +1, HSE06 leaves a force of 1.6 eV/Å, net of any in the perfect cell, on an atom, so that state might gain up to some tenths of an eV by relaxing. With self-interaction taken out, the study in r²SCAN traps a hole 4.65 eV from the valence-band top, at a charge of 0. Methods can differ by half an eV or more on such a carrier, even on one structure.", "In the study in r²SCAN, the last hole at a charge of +1 is bound hardly more deeply, if at all, than one that traps itself in the perfect crystal, which gains 1.59 eV with its self-interaction avoided. So it may belong or pass to the host, and that charge may not be stable. HSE06 often makes so wide a gap too narrow, by a few tenths of an eV or, in the widest, by over 2 eV, so levels may lie further from one edge or both than is given, and one just inside the true gap may be missed."]}, "run_times": {"this_property": ["Our DFT code, r²SCAN single point (8 atoms, 81 k-points): 8 s on 4 vCPUs (Intel Xeon).", "Our DFT code, HSE06 single point with band energies (8 atoms, 54 k-points, bands at 1 k-point): 19 s on 16 vCPUs (AMD EPYC).", "Our DFT code, r²SCAN single point with band energies (8 atoms, 128 k-points, bands at 4 k-points): 13 s on 4 vCPUs (Intel Xeon).", "Our DFT code, r²SCAN DFPT Γ-point phonons, permittivity and Born charges with their ground state (8 atoms, 81 k-points, further k-points of its own for the field's response): 20 s on 16 vCPUs (AMD EPYC).", "pydefect, finite-size charge corrections, 23 runs: 1 to 3 s each on 4 vCPUs, summing to 50 s.", "Its runs, timed or not, include those on the perfect crystal, and the semilocal search for the defect's structures."]}}